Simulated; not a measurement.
{"formula": "C10H12ClN3O3S", "space_group": "Cc", "property": "spin–orbit splittings at the band edges", "method": {"name": "r²SCAN with spin–orbit coupling", "program": "dft", "known_error": "In our tests on 11 semiconductors with no atom heavier than tellurium, r²SCAN's split-off energies were typically 5% under the measured ones (in Carrier and Wei, arXiv:cond-mat/0403409), while its gaps are usually too narrow, and its spin splittings have had only one test against measurement (Sakano et al., arXiv:1205.3005)."}, "notes": ["The bands, and so the gap, were made self-consistent with spin–orbit coupling, with no atom moved.", "Coordinates of k are in the reciprocal axes of the conventional cell.", "The remaining notes are on the crystal's structure and ground state.", "In a crystal of molecules, the gap in r²SCAN+rVV10 was typically 35 to 45% narrower than by G₀W₀ in our tests."], "values": {"r²SCAN_gap_without_the_coupling_eV": 3.97, "r²SCAN_gap_with_the_coupling_eV": 3.97, "valence_top_at": "zone-boundary point k = (0, 1, 0)", "conduction_bottom_at": "zone-boundary point k = (0, 1, 0)", "valence_spin_splitting_meV": 0, "valence_spin_splitting_coefficient_α_eV_Å": "under 0.05", "conduction_spin_splitting_meV": 0, "conduction_spin_splitting_coefficient_α_eV_Å": "under 0.05"}, "structure": {"cell": {"a": 8.343, "b": 15.532, "c": 10.253, "beta": 112.9}, "sites": [["C", "4a", 0, 0.004, 0], ["C", "4a", 0.0149, 0.1409, 0.3436], ["C", "4a", 0.1366, 0.0539, 0.5567], ["C", "4a", 0.1424, 0.1258, 0.4774], ["C", "4a", 0.2958, 0.2053, 0.9272], ["C", "4a", 0.3288, 0.2151, 0.0784], ["C", "4a", 0.3698, 0.1583, 0.1879], ["C", "4a", 0.3827, 0.21, 0.3048], ["C", "4a", 0.3729, 0.4887, 0.8662], ["C", "4a", 0.3781, 0.4167, 0.7876], ["H", "4a", -0.0211, 0.3814, 0.9577], ["H", "4a", 0.02, 0.1979, 0.2845], ["H", "4a", 0.1524, 0.4668, 0.2039], ["H", "4a", 0.1508, 0.4533, 0.3668], ["H", "4a", 0.2118, 0.1499, 0.8832], ["H", "4a", 0.2372, 0.044, 0.6611], ["H", "4a", 0.2351, 0.2631, 0.8685], ["H", "4a", 0.2742, 0.3875, 0.3084], ["H", "4a", 0.2763, 0.4055, 0.6842], ["H", "4a", 0.4176, 0.1932, 0.9144], ["H", "4a", 0.3887, 0.0899, 0.1853], ["H", "4a", 0.4924, 0.4393, 0.559], ["O", "4a", 0.2557, 0.2848, 0.5176], ["O", "4a", 0.3189, 0.295, 0.1256], ["O", "4a", 0.432, 0.1696, 0.6809], ["N", "4a", 0.2294, 0.4512, 0.308], ["N", "4a", 0.3546, 0.292, 0.2703], ["N", "4a", 0.4327, 0.1815, 0.4433], ["S", "4a", 0.3196, 0.1979, 0.5418], ["Cl", "4a", 0.0143, 0.489, 0.4866]], "relaxed_in": "r²SCAN+rVV10", "starting_structure": "a measured one from the Crystallography Open Database"}, "ground_state": {"method": "r²SCAN+rVV10", "program": "dft", "energy_above_hull_meV_per_atom": 281, "magnetic_order": "none"}, "notes_on_the_results": {"notes": ["Without the coupling, neither edge is a threefold level that lies clear of the other bands, so no split-off energy is given.", "Spins at the valence edge: the band's two branches lie within 1 meV of each other. Near the zone-boundary point k = (0, 1, 0) they have no splitting that is linear in k, or one with a coefficient under 0.05 eV Å.", "Spins at the conduction edge: the band's two branches lie within 1 meV of each other. Near the zone-boundary point k = (0, 1, 0) they have no splitting that is linear in k, or one with a coefficient under 0.05 eV Å.", "The remaining notes are on the crystal's structure and ground state.", "Its volume ends 7% smaller than in the measured structure from which it began. The calculation leaves out thermal and zero-point expansion."]}, "run_times": {"this_property": ["r²SCAN single point, 2 runs (60 atoms): 10 s (3×3×3 k-mesh) and 37 s (80 k-points) on 16 vCPUs.", "r²SCAN single point with band energies, 3 runs (60 atoms, 3×3×3 k-mesh): from 27 s (bands at 19 k-points) to 1.9 min (bands at 58 k-points) on 16 vCPUs (Intel Xeon), summing to 3.0 min.", "r²SCAN+SOC single point with band energies (60 atoms, 3×3×3 k-mesh, with a search for the band edges over many further k-points): 81 s on 16 vCPUs (AMD EPYC).", "Together these used 82 vCPU-minutes."]}}